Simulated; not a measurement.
{"formula": "ScCr2VO6", "space_group": "R3", "property": "lattice thermal conductivity", "of": {"temperature_K": 300}, "method": {"name": "the phonons' Boltzmann equation with three-phonon, four-phonon and isotope scattering but none by spins, and wave-like tunnelling between branches, on forces from r²SCAN+U", "program": "The DFT code, phono3py 4.13 and FourPhonon 1.3, with our own scripts for the force constants", "known_error": "In our test of r²SCAN near 300 K on 44 crystals that are bonded in three dimensions, it lay typically 13% above single crystals' measured values and 50% above polycrystals', and one in ten was off by a factor of 2. None of those was a metal or a magnet, or held hydrogen."}, "notes": ["The conductivity is a mean over directions, for the perfect lattice as it is at 0 K, whether or not that survives to this temperature.", "The force constants were fitted to the forces in 142 randomly displaced supercells, with Born charges found by perturbation theory with PBEsol+U, on the crystal as relaxed in that, with a U of 2.8 eV on Cr and 2.4 eV on V.", "The forces are those of the ferrimagnetic state that was calculated, at 0 K. Heat that the spins carry is left out, and so is their scattering of phonons. That scattering would lower the lattice's part, above all where the spins are disordered. In our test at 300 K, MnF₂, MnO and MnTe, and NiO and Fe₂O₃ with a U, came out at 0.7 to 1.4 times their measured conductivities, but Cr₂O₃ at 3.4 times.", "The strongest bonds set the cubic forces' share, which says little of a loosely held atom.", "The carriers' medians are weighted by the heat that each mode carries, and that of the free path needn't be the product of the other two. These medians follow whichever modes still carry the heat, so more scattering can raise them.", "Branches are counted from the lowest at each wavevector.", "The phonons' mesh has 1,089 wavevectors, and a listed mode's share of the heat is that of all its equivalent wavevectors together. The modes nearest Γ also stand for the longer waves that the mesh misses, so their shares, and those of the lowest frequencies, depend on the mesh.", "Tunnelling between branches is in the conductivity, and is left out of the shares of the heat and of the medians.", "The grains' walls are taken to scatter every phonon.", "The crystal is taken as perfectly ordered, and any mixing of its elements on one kind of site, as in a solid solution, would usually lower the conductivity, and greatly if their masses differ widely.", "An element's sites are numbered in the order in which the structure lists them.", "The heat capacity and the diffusivity too are the vibrations' alone.", "Wavevectors q are in the reciprocal axes of the conventional cell.", "The remaining notes are on the crystal's structure and ground state.", "In our tests on oxides, the gap in r²SCAN with a U missed measured ones by 0.5 eV on average, and was about as often too wide as too narrow.", "r²SCAN+U can choose the wrong magnetic order, or give one to a crystal that really has none."], "structure": {"cell": {"a": 5.085, "c": 13.76}, "sites": [["Sc", "3a", 0, 0, 0], ["Cr", "3a", 0, 0, 0.2044], ["Cr", "3a", 0, 0, 0.7087], ["V", "3a", 0, 0, 0.5074], ["O", "9b", 0.031, 0.353, 0.7785], ["O", "9b", 0.0475, 0.6888, 0.2761]], "relaxed_in": "r²SCAN+U (U = 1 eV on Cr and 1 eV on V)", "starting_structure": "a calculated one from the Alexandria database"}, "values": {"conductivity_W_per_m_K": 19, "conductivity_by_axis_W_per_m_K": {"a": 19, "b": 19, "c": 19}, "isotopically_pure_conductivity_W_per_m_K": 19, "conductivity_in_100_nm_grains_W_per_m_K": 11, "frequency_below_which_heat_is_carried_in_100_nm_grains_cm-1": {"50%": 136, "90%": 283}, "percent_of_heat_by_the_lowest_three_branches_in_100_nm_grains": 72, "lattice_thermal_diffusivity_mm2_per_s": 6.5, "isochoric_heat_capacity_MJ_per_m3_K": 2.97, "heat_carriers": {"median_free_path_nm": 60, "median_speed_km_per_s": 4.3, "median_lifetime_ps": 12, "percent_of_heat_capacity_that_carries_half_the_heat": 0.97}, "frequency_below_which_heat_is_carried_cm-1": {"50%": 101, "90%": 253}, "percent_of_heat_by_frequency_cm-1": {"0 to 50": 15, "50 to 100": 35, "100 to 150": 23, "150 to 200": 13, "200 to 250": 4, "250 to 300": 6, "over 300": 4}, "percent_of_heat_by_branch": {"1": 33, "2": 21, "3": 29, "4": 3, "5": 1, "6": 2, "7 to 30": 10}, "modes_that_carry_the_most_heat": [{"branch": 3, "at": "q = (1/11, 0, 0)", "equivalent_wavevectors": 6, "frequency_cm-1": 60, "speed_km_per_s": 8.6, "lifetime_ps": 56, "percent_of_heat": 7.8}, {"branch": 1, "at": "q = (1/11, 0, 0)", "equivalent_wavevectors": 6, "frequency_cm-1": 31, "speed_km_per_s": 4.5, "lifetime_ps": 100, "percent_of_heat": 4.0}, {"branch": 1, "at": "q = (1/11, 0, 1/3)", "equivalent_wavevectors": 6, "frequency_cm-1": 46, "speed_km_per_s": 4.2, "lifetime_ps": 93, "percent_of_heat": 3.2}, {"branch": 3, "at": "q = (0, 0, 1/3)", "equivalent_wavevectors": 2, "frequency_cm-1": 64, "speed_km_per_s": 7.7, "lifetime_ps": 61, "percent_of_heat": 3.1}, {"branch": 1, "at": "q = (0, 1/11, 1/3)", "equivalent_wavevectors": 6, "frequency_cm-1": 46, "speed_km_per_s": 4.3, "lifetime_ps": 63, "percent_of_heat": 2.2}, {"branch": 3, "at": "q = (1/11, 0, 1/3)", "equivalent_wavevectors": 6, "frequency_cm-1": 88, "speed_km_per_s": 8.1, "lifetime_ps": 18, "percent_of_heat": 2.2}, {"branch": 2, "at": "q = (1/11, 0, 0)", "equivalent_wavevectors": 6, "frequency_cm-1": 33, "speed_km_per_s": 4.7, "lifetime_ps": 50, "percent_of_heat": 2.1}, {"branch": 3, "at": "q = (1/11, 1/11, 0)", "equivalent_wavevectors": 6, "frequency_cm-1": 103, "speed_km_per_s": 8.4, "lifetime_ps": 19, "percent_of_heat": 2.0}], "heat_capacity_weighted_anharmonic_linewidth_percent_of_frequency": 0.96, "cubic_forces_at_classical_thermal_displacements_percent_of_harmonic": 14, "four_phonon_percent_of_heat_carrying_phonons_scattering": 2, "tunnelling_percent_of_conductivity": 2}, "ground_state": {"method": "r²SCAN+U", "program": "dft", "energy_above_hull_meV_per_atom": 32, "magnetic_order": "ferrimagnetic"}, "notes_on_the_results": {"notes": ["The conductivity would be 2% higher without four-phonon scattering, and unchanged in the relaxation-time approximation.", "Our own correction for the longest sound waves, which phono3py's mesh samples poorly, gives 13% of the conductivity.", "By the fitted force constants, the lowest optical mode at Γ is 229 cm⁻¹, moving the atoms mostly along c, with 43% of its kinetic energy on Sc, 35% on Cr (21% on Cr2 and 14% on Cr1) and 19% on V; and the lowest mode of the waves that double the cell, at q = (0, 1/2, 1), is 142 cm⁻¹, with 31% of its kinetic energy on Cr (18% on Cr1 and 12% on Cr2), 28% on O (15% on O1 and 13% on O2), 23% on Sc and 18% on V. A mode can be low because its atoms are heavy, so these shares needn't show which atom is held most loosely.", "A separate calculation of its harmonic spectrum, by frozen waves, found no imaginary mode at its own wavevectors."]}, "run_times": {"this_property": ["Drawing of randomly displaced supercells: 1 s on 4 vCPUs (AMD EPYC).", "r²SCAN+U single point, 146 runs (spin-polarised): from 17 s (40 atoms, 12 k-points) to 1.9 min (50 atoms, 50 k-points) on 16 vCPUs (AMD EPYC), summing to 73 min.", "PBEsol+U single point, 5 runs (10 atoms, spin-polarised): from 7 s (4×4×4 k-mesh, light settings) to 25 s (432 k-points) on 4 vCPUs (AMD EPYC), summing to 58 s.", "PBEsol+U search for the lowest filling of the orbitals, 2 runs (10 atoms, 3×3×3 k-mesh, spin-polarised, light settings): 4 to 19 s each on 4 vCPUs (AMD EPYC).", "PBEsol+U relaxation (10 atoms, 98 k-points, spin-polarised, 6 steps): 25 s on 4 vCPUs (AMD EPYC).", "PBEsol+U single point with band energies (10 atoms, 432 k-points, bands at 93 k-points, spin-polarised): 13 s on 16 vCPUs (AMD EPYC).", "PBEsol+U single point with band energies, 2 runs (10 atoms, 432 k-points, spin-polarised): 19 s (bands at 15 k-points) and 22 s (bands at 31 k-points) on 4 vCPUs (AMD EPYC).", "PBEsol+U DFPT permittivity and Born charges with their ground state (10 atoms, 162 k-points, further k-points of its own for the field's response, spin-polarised): 30 s on 16 vCPUs (AMD EPYC).", "phono3py and FourPhonon, phonon Boltzmann transport with three-phonon scattering and randomly sampled four-phonon processes, after a fit of force constants to given forces (10 atoms, 1,089 three-phonon q-points): 5.9 min on 16 vCPUs (AMD EPYC).", "Together these used 21 vCPU-hours."]}}